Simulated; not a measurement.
{"formula": "C14H15N3O4", "space_group": "P-1", "property": "Bader charges", "method": {"name": "r²SCAN+rVV10, with Bader's analysis of the density", "program": "our DFT code", "known_error": "In our tests on over 100 crystals, our DFT code's and VASP's mean charges of an element differed by 0.01 e in the median, and by about 0.3 e at most, in perchlorates, where our DFT code's match a calculation with all the electrons."}, "notes": ["Sites are numbered by element in the order of the structure's list, and are given only where an element's atoms differ by 0.05 e or more.", "A Bader charge is not an oxidation state: in a salt it's usually smaller, and in an alloy it also counts how the atoms share the space.", "Our own script averages the atoms' charges, and gives any maximum of the density on a bond between two like atoms of a non-metal or metalloid to those atoms."], "caution": "The crystal's structure or ground state is in some doubt; see the notes after the results.", "values": {"mean_charges_e": {"C": 0.34, "H": 0.21, "O": -1.22, "N": -1.01}, "charges_of_unlike_sites_e": {"C1": 0.55, "C2": -0.01, "C3": 0.01, "C4": 0.54, "C5": 1.5, "C6": 0.62, "C7": 0.59, "C8": 0.58, "C9": 0.0, "C10": -0.04, "C11": -0.01, "C12": -0.04, "C13": -0.02, "C14": 0.44, "H1": 0.08, "H2": 0.52, "H3": 0.08, "H4": 0.63, "H5": 0.1, "H6": 0.11, "H7": 0.08, "H8": 0.06, "H9": 0.06, "H10": 0.04, "H11": 0.04, "H12": 0.62, "H13": 0.07, "H14": 0.07, "H15": 0.62, "O1": -1.16, "O2": -1.24, "O3": -1.21, "O4": -1.27, "N1": -0.83, "N2": -0.9, "N3": -1.32}, "mean_basin_volumes_Å3": {"C": 9.2, "H": 5.0, "O": 16.8, "N": 13.7}}, "structure": {"cell": {"a": 6.38, "b": 7.826, "c": 13.534, "alpha": 79.65, "beta": 78.41, "gamma": 75.22}, "sites": [["C", "2i", 0.011, 0.1415, 0.0962], ["C", "2i", 0.0123, 0.0421, 0.3618], ["C", "2i", 0.0907, 0.1878, 0.8194], ["C", "2i", 0.088, 0.2776, 0.5552], ["C", "2i", 0.0917, 0.2047, 0.3129], ["C", "2i", 0.1472, 0.3523, 0.7715], ["C", "2i", 0.1301, 0.8251, 0.145], ["C", "2i", 0.1703, 0.882, 0.3714], ["C", "2i", 0.1794, 0.9887, 0.1021], ["C", "2i", 0.207, 0.9635, 0.6034], ["C", "2i", 0.2086, 0.868, 0.8672], ["C", "2i", 0.2564, 0.0304, 0.8272], ["C", "2i", 0.2566, 0.1263, 0.5609], ["C", "2i", 0.2649, 0.3234, 0.0263], ["H", "2i", 0.1261, 0.4059, 0.5239], ["H", "2i", 0.2289, 0.6331, 0.6819], ["H", "2i", 0.2543, 0.465, 0.0023], ["H", "2i", 0.2349, 0.5797, 0.1892], ["H", "2i", 0.3211, 0.3544, 0.7492], ["H", "2i", 0.3378, 0.8445, 0.6089], ["H", "2i", 0.3418, 0.8831, 0.3439], ["H", "2i", 0.3354, 0.7461, 0.87], ["H", "2i", 0.3496, 0.9929, 0.0753], ["H", "2i", 0.3446, 0.2497, 0.9625], ["H", "2i", 0.3559, 0.2763, 0.0899], ["H", "2i", 0.3555, 0.5295, 0.3798], ["H", "2i", 0.4258, 0.0367, 0.7977], ["H", "2i", 0.4242, 0.1381, 0.5332], ["H", "2i", 0.3948, 0.362, 0.325], ["O", "2i", 0.0434, 0.3054, 0.0582], ["O", "2i", 0.2911, 0.1988, 0.2885], ["O", "2i", 0.2979, 0.6821, 0.1523], ["O", "2i", 0.4698, 0.4275, 0.3566], ["N", "2i", 0.0048, 0.5058, 0.2465], ["N", "2i", 0.0625, 0.6434, 0.7042], ["N", "2i", 0.1237, 0.7251, 0.4117]], "relaxed_in": "r²SCAN+rVV10", "starting_structure": "a measured one from the Crystallography Open Database"}, "ground_state": {"method": "r²SCAN+rVV10", "program": "our DFT code", "energy_above_hull_meV_per_atom": 230, "magnetic_order": "none"}, "notes_on_the_results": {"notes": ["The remaining notes are on the crystal's structure and ground state.", "Its volume ends 6% smaller than in the measured structure from which it began. The calculation leaves out thermal and zero-point expansion.", "In our tests on crystals of molecules, so narrow a gap in r²SCAN+rVV10 was typically 25 to 40% narrower than HSE06's, which may itself be too narrow."]}, "run_times": {"this_property": ["Our DFT code, r²SCAN+rVV10 single point with Bader charges (72 atoms, 72 k-points): 73 s on 16 vCPUs (Intel Xeon)."]}}